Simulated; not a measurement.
{"formula": "Ti8Mo2Ir", "space_group": "C2/m", "property": "vacancy", "of": {"defect": "Mo vacancy", "ends_as": "Ti on Mo's site beside a vacancy of Ti", "charge": 0}, "method": {"name": "r²SCAN supercell, relaxed in a fixed cell", "program": "dft", "known_error": "In 25 pure metals the vacancy's energy was 0.3 eV from the measured one on average and up to 1.1 eV off; no alloy or metallic compound was checked, and of magnetic compounds only two oxides, whose O vacancies were 0.3 and 0.9 eV too high."}, "notes": ["It is in a supercell of 66 atoms that repeats every 10.4 Å.", "In the compound the chemical potential of Mo is at most its element's, and wherever it is lower, the vacancy costs less by as much.", "The values leave out spin–orbit coupling."], "values": {"formation_energy_with_its_atom_put_in_its_element_eV": 1.59, "the_same_with_no_atom_moved_eV": 3.43, "element_as": "bcc Mo (space group Im-3m)", "change_of_net_moment_muB": 0.0}, "structure": {"cell": {"a": 14.918, "b": 4.562, "c": 5.221, "beta": 91.77}, "sites": [["Ti", "4i", 0.0863, 0, 0.4347], ["Ti", "4i", 0.1791, 0, 0.9307], ["Ti", "4i", 0.358, 0, 0.7681], ["Ti", "4i", 0.4537, 0, 0.2635], ["Mo", "4i", 0.2703, 0, 0.3519], ["Ir", "2a", 0, 0, 0]], "relaxed_in": "r²SCAN", "starting_structure": "a calculated one from the Alexandria database"}, "ground_state": {"method": "r²SCAN", "program": "dft", "energy_above_hull_meV_per_atom": 24, "magnetic_order": "none"}, "notes_on_the_results": {"notes": ["Relaxing moves the nearest atoms: 6 Ti by between 2.22 Å inwards and 0.10 Å outwards; 2 Mo by 0.09 Å outwards. One Ti atom moves into the empty site and leaves its own, so the defect is an antisite beside a vacancy of Ti. The distances that shorten by 0.4 Å or more, to under 3.6 Å, are 3 Ti–Ti from 4.34 to 2.91 Å, 1 Ti–Ti from 5.05 to 2.86 Å, 2 Ti–Ti from 4.78 to 3.06 Å and 1 Ti–Ti from 5.22 to 3.60 Å.", "A learned potential (PET-OMat) gave DFT its first guess. It also pushed the atoms around this vacancy to look for other minima, and the lowest that it reached in that way led DFT to the same energy as another starting structure. From the undistorted crystal, DFT reached the same energy."]}, "run_times": {"this_property": ["The learned potential PET-OMat, relaxations of a supercell with a vacancy (65 atoms, 1 defect position): 35 s on 16 vCPUs (AMD EPYC).", "r²SCAN relaxation in a fixed cell, 4 runs (18 k-points): from 42 s (66 atoms, 5 steps) to 4.8 min (65 atoms, 14 steps) on 16 vCPUs, summing to 9.0 min.", "r²SCAN single point, 9 runs: from 12 s (11 atoms, 900 k-points) to 6.0 min (65 atoms, 18 k-points, spin-polarised) on 16 vCPUs, summing to 40 min.", "r²SCAN single point (11 atoms, 108 k-points): 24 s on 4 vCPUs (Intel Xeon).", "Together these used 13 vCPU-hours.", "Its runs, timed or not, include those on the perfect crystal, but not any shared ones behind its element's energy."]}}